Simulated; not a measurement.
{"title": "GaCH₃(g) → GaCH₃*, on H-covered GaP(001)-2×2", "sort": "adsorption of a growth species", "process": "epitaxy on GaP from the vapour, or its doping, pretreatment or contamination", "equation": "GaCH₃(g) → GaCH₃*", "surface": "H-covered GaP(001)-2×2: rows of P dimers. One atom of each dimer bears H. In the equation, * marks a group on the surface.", "molecules": ["monomethylgallium"], "series": [{"series": "adsorption of a growth species, as the crystal changes (reaction: GaCH₃(g) → GaCH₃*; face: (001)-2×2; cover: H)", "what_changes": "the crystal", "here": "GaP"}, {"series": "adsorption of a growth species, as the reaction changes (crystal: GaP; face: (001)-2×2; cover: H)", "what_changes": "the reaction", "here": "GaCH₃(g) → GaCH₃*"}], "method": {"slab": "The slab has 7 atomic layers, and was built at the bulk's r²SCAN+rVV10 lattice constants. Its lowest two layers are held, as is the underside's ending of H on three dangling bonds in four. The top's reconstruction and cover were chosen, and weren't tested against others. For this record DFT relaxed all but the 28 held atoms of the slab's 72 (Ga₂₄P₃₂H₁₆), in a periodic cell of 10.87 by 10.87 Å at 90° (1.18 nm²) that is 25 Å high. Any DFT that went into making the slab beforehand, as for its lattice constants, was done in our DFT code, another plane-wave PAW code.", "dft": "Plane-wave PAW DFT in VASP 6.6.1, with a cutoff of 500 eV, a 2×2 mesh of k-points shifted from Γ by 0.5 and 0.5 of a step, Gaussian smearing of 0.02 eV and a dipole correction. Each gas is one molecule in a box, at the same cutoff. The PAW datasets are VASP's C_GW_new, Ga_d, H_GW and P_h, whose projectors are applied in real space on slabs. Structures were converged on r²SCAN+rVV10's own forces, to 0.03 eV/Å unless a doubt says otherwise, by our optimiser, in which a learned potential only chooses the next point. Each energy is then a single point from a fresh start, with its total moment held at a whole number. Where a closed shell on a slab had orbitals that polarise easily, or a narrow gap, a start with opposed moments was tried too, and a triplet if that won, if the gap was narrow or, in r²SCAN+rVV10, if one atom had filled and empty levels close together. A molecule with a small gap was tried at other total moments. Other methods began from r²SCAN+rVV10's moments, and on a slab kept an open shell's total. The lowest state is given, and that search can miss a lower one. The values in HSE06-D3(BJ), rev-vdW-DF2 and RPBE are such single points on r²SCAN+rVV10's structures, and not those methods' own minima or saddles. RPBE has no dispersion term, so can put a state that dispersion binds, as it does a large adsorbed molecule, far too high. Short launches in RPBE start each run, seed its spins, and print the charges of r²SCAN+rVV10's orbitals, which they then hold still. Their energies and forces, of which VASP can warn, aren't used.", "search": "Where a state's sites or forms were searched, that was done with the potential PET-MAD (PET-MAD-S 1.6, learned from r²SCAN without spin), with D3(BJ) added. DFT relaxed the lowest few, and its lowest is given, passing over any that were seen to have split or swapped atoms. A lower form may exist. Further starts, with the atom inside an opened dimer, were built by rule. The potential also began with the molecule inside the surface's bonds, and from the forms that like molecules took on like faces."}, "known_errors": ["This sort of step hasn't been checked against measurements. Where 17 of our saddles' energies from the gas were set against experiments, mostly for small molecules on silicon and metals, r²SCAN+rVV10 was off by 0.38 eV on average (70% of their mean size), and too low in 16. On the same structures the error was 0.30 eV (55%) in rev-vdW-DF2, 0.28 eV (51%) in RPBE. These checks, and any counts of repeated searches, are from calculations in our DFT code, another code. On our DFT code's structures for 81 cases, VASP's barriers and energies differed from that code's by a mean 0.016 eV in r²SCAN+rVV10 (1.4% of their mean size), by 0.009 eV or less in HSE06-D3(BJ) and RPBE (under 1%), and by 0.031 eV in rev-vdW-DF2 (3%). In the 38 quickest of 64 cases that were repeated whole, r²SCAN+rVV10's values differed by a median 0.013 eV (1%). But three of those searches ended with another path or site, and had values up to fourfold, or 1.5 eV, apart.", "In our DFT code, a finer k-mesh moved barriers and reaction energies by under 0.01 eV on average (under 1%), and by 0.17 eV at most.", "Energies are electronic ones, extrapolated to no smearing, with no zero-point, thermal or entropy terms and no spin–orbit coupling. They hold for this slab and coverage, and the slab's size wasn't varied for this case."], "doubts": ["Some of these results are doubtful; see the notes after them."], "values": [{"quantity": "adsorption energy", "definition": "The energy with the molecule in the lowest place that was found, less that of the surface and the molecule apart, so it's negative where it binds. No path from the gas was calculated. Forms in which its metal takes a lattice atom's site, or its ligand passes to the surface, can lie lower, and were passed over. Forms in which it takes a covering atom from the surface, which can lie lower, were passed over.", "eV": {"r²SCAN+rVV10": -2.55, "HSE06-D3(BJ)": -2.57, "rev-vdW-DF2": -2.15, "RPBE": -1.68}, "agreement": "The slab's 3 methods with dispersion agree on the sign, and span 0.42 eV, or 16% of r²SCAN+rVV10's value. RPBE, without dispersion, has the same sign as r²SCAN+rVV10."}], "notes": ["HSE06-D3(BJ)'s exact exchange is on VASP's coarser grid (PRECFOCK = Fast). "], "states": {"about": "All of these are r²SCAN+rVV10's, unless a key names another method. An atom's number is its place in the cell, and a bonded neighbour is any atom within about 1.3 times the sum of the covalent radii, which at a saddle can be a mere contact. A slab's gap and edges are those of the whole thin slab at its k-points, surface states and underside included, so they aren't the material's own. Those points omit Γ, so they can overstate even the slab's gap, and serve only to compare states. Where a molecule has no bound empty level, its LUMO is a state of its box. The dipole is the whole cell's, and is positive where its positive end is on top. Bader's charges are left out where their basins were doubtful, and on a slab with covalent bonds between like atoms, where their signs can mislead. Hirshfeld's are on another scale, and are usually several times smaller. ", "each": [{"state": "the surface", "formula": "Ga₂₄P₃₂H₁₆", "forms_relaxed_by_dft": 1, "gap_eV": {"r²SCAN+rVV10": 1.89, "HSE06-D3(BJ)": 2.46}, "band_edges_from_the_vacuum_eV": {"r²SCAN+rVV10": {"highest_filled": -5.05, "lowest_empty": -3.16}, "HSE06-D3(BJ)": {"highest_filled": -5.35, "lowest_empty": -2.9}}, "dipole_e_Å": -0.24}, {"state": "GaCH₃ in the gas", "formula": "GaCH₃", "bonded_neighbours_Å": {"Ga1": "C2 2.02", "C2": "H5 1.10, H3 1.10, H4 1.10, Ga1 2.02"}, "hirshfeld_charges_e": {"Ga1": 0.22, "C2": -0.29}, "homo_lumo_gap_eV": {"r²SCAN+rVV10": 3.08, "HSE06-D3(BJ)": 3.62}}, {"state": "GaCH₃ on the surface", "formula": "Ga₂₅P₃₂CH₁₉", "forms_relaxed_by_dft": 12, "bonded_neighbours_Å": {"Ga73": "C74 1.95, P5 2.28, P4 2.34", "C74": "H76 1.09, H77 1.09, H75 1.10, Ga73 1.95"}, "hirshfeld_charges_e": {"Ga73": 0.32, "C74": -0.23}, "gap_eV": {"r²SCAN+rVV10": 1.79, "HSE06-D3(BJ)": 2.35}, "band_edges_from_the_vacuum_eV": {"r²SCAN+rVV10": {"highest_filled": -4.83, "lowest_empty": -3.04}, "HSE06-D3(BJ)": {"highest_filled": -5.14, "lowest_empty": -2.79}}, "dipole_e_Å": -0.07, "positions_Å": "P4 6.72 4.22 14.98; P5 3.94 7.01 15.25; Ga73 5.41 5.62 16.31; C74 5.75 5.56 18.23; H75 6.61 6.21 18.44; H76 4.89 5.92 18.79; H77 6.01 4.55 18.55"}]}, "notes_on_the_results": {"doubts": ["With the molecule on it, the slab's own P4–P5 parted, so the adsorption energy includes that opening."]}, "run_times": ["relaxations with the learned potential PET-MAD and D3(BJ), 2 runs (77 atoms): 54 to 216 s each on 8 vCPUs (AMD EPYC, Intel Xeon).", "r²SCAN+rVV10 relaxation in VASP, with the learned potential PET-MAD choosing the steps, 13 runs (72 to 77 atoms): 535 to 2,472 s each on 32 vCPUs (AMD EPYC, Intel Xeon).", "r²SCAN+rVV10 single point in VASP, after a rough start in RPBE, 13 runs (72 to 77 atoms): 378 to 1,792 s each on 32 vCPUs (AMD EPYC, Intel Xeon).", "rev-vdW-DF2 single point in VASP, after a rough start in RPBE, 2 runs (72 to 77 atoms): 294 to 391 s each on 16 vCPUs (AMD EPYC).", "RPBE single point in VASP, after a rough start in RPBE, 2 runs (72 to 77 atoms): 258 to 297 s each on 16 vCPUs (AMD EPYC).", "HSE06-D3(BJ) single point in VASP, after a rough start in RPBE, 2 runs (72 to 77 atoms): 1,180 to 2,127 s each on 32 vCPUs (AMD EPYC, Intel Xeon).", "r²SCAN+rVV10 relaxation of a molecule in VASP, with the learned potential PET-MAD choosing the steps (5 atoms): 1,376 s on 8 vCPUs (AMD EPYC).", "r²SCAN+rVV10 single point of a molecule in VASP, after a rough start in RPBE (5 atoms): 331 s on 8 vCPUs (AMD EPYC).", "rev-vdW-DF2 single point of a molecule in VASP, after a rough start in RPBE (5 atoms): 234 s on 8 vCPUs (AMD EPYC).", "RPBE single point of a molecule in VASP, after a rough start in RPBE (5 atoms): 148 s on 8 vCPUs (AMD EPYC).", "HSE06-D3(BJ) single point of a molecule in VASP, after a rough start in RPBE (5 atoms): 182 s on 8 vCPUs (AMD EPYC)."]}